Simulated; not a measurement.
{"formula": "K3AcU2O9", "space_group": "P-3m1", "property": "relaxed structure and formation energy", "method": {"name": "r²SCAN", "program": "dft", "known_error": "On compounds of Pa to Cm in our tests, with or without rVV10, it missed over 50 measured formation enthalpies by 0.07 to 0.08 eV per atom and 147 volumes by 2.2% on average."}, "notes": ["A learned potential took the relaxation's first steps, and DFT finished it. No distortion of lower symmetry was looked for, except any that an order of spins or orbitals brings, so the crystal may be unstable against one.", "The values with spin–orbit coupling rest on a further run, with no atom moved. All the others leave it out. With Pa to Cm we haven't tested the coupling's effect on the formation energy against measurement, and it can differ much between functionals and between programs.", "The hull is built from a list of measured and predicted phases of these elements, in the same method. Most of those were relaxed by a learned potential and then loosely by DFT, which in a few left the potential's cell as it was.", "In our tests the cohesive energies of Th to Cm missed by up to 1 eV per atom.", "A label such as K1 counts that element's sites, in the structure's order.", "The formation energy is relative to bcc K, fcc Ac, α-U and O₂ molecules.", "Our list of phases has no other structure of this formula, so none was compared.", "Actinium and uranium have no stable isotopes, so this crystal is radioactive.", "Where empty 5f levels set the gap, that in r²SCAN can be far narrower than a hybrid functional's, and we haven't tested it against measurement.", "With spin–orbit coupling a gap in r²SCAN is usually too narrow, so it needn't be nearer the real one than the gap without."], "values": {"formation_energy_eV_per_atom": -3.047, "energy_above_hull_meV_per_atom": 36, "cohesive_energy_eV_per_atom": 5.89, "band_gap_eV": 2.11, "gap_is_direct": false, "least_direct_gap_eV": 2.13, "density_g_per_cm3": 6.17, "volume_Å3_per_atom": 17.31, "magnetic_order": "none", "formation_energy_with_spin_orbit_eV_per_atom": -3.079, "band_gap_with_spin_orbit_eV": 1.5, "least_direct_gap_with_spin_orbit_eV": 1.51, "dimensions_of_bonding": 3, "is_polar": false, "nearest_neighbours_Å": {"U–O": 2.02, "Ac–O": 2.45, "K–O": 3.07}, "neighbours": {"K1": "12 O (6 at 3.07 and 6 at 3.11 Å) [KO₁₂ cuboctahedron]", "K2": "12 O (3 at 3.08, 6 at 3.12 and 3 at 3.30 Å) [KO₁₂ cuboctahedron]", "Ac": "6 O at 2.45 Å [AcO₆ octahedron, angles 87 to 93°]", "U": "6 O (3 at 2.02 and 3 at 2.17 Å) [UO₆ octahedron]", "O1": "2 U at 2.17 Å (180° apart) and 4 K (2 at 3.08 and 2 at 3.11 Å)", "O2": "1 U at 2.02 Å, 1 Ac at 2.45 Å and 4 K (1 at 3.07, 2 at 3.12 and 1 at 3.30 Å)"}, "shortest_distances_of_other_pairs_Å": {"K–U": 3.71, "K–Ac": 3.85}, "lowest_mixture_of_other_formulas": [{"formula": "K2UO4", "space_group": "I4/mmm", "share_of_atoms": 0.7, "formation_energy_eV_per_atom": -2.853, "structure_is_from": "the Materials Project"}, {"formula": "Ac2UO6", "space_group": "Immm", "share_of_atoms": 0.3, "formation_energy_eV_per_atom": -3.62, "structure_is_by_analogy": true}], "energy_above_that_mixture_meV_per_atom": 36}, "structure": {"cell": {"a": 6.226, "c": 7.733}, "sites": [["K", "1a", 0, 0, 0], ["K", "2d", "1/3", "2/3", 0.3231], ["Ac", "1b", 0, 0, 0.5], ["U", "2d", "1/3", "2/3", 0.8431], ["O", "3e", 0.5, 0, 0], ["O", "6i", 0.1802, 0.8198, 0.6932]], "relaxed_in": "r²SCAN", "before_relaxation": {"source": "a calculated one from the Alexandria database", "space_group": "P-3m1", "cell": {"a": 6.271, "c": 7.765}, "sites": [["K", "1a", 0, 0, 0], ["K", "2d", "1/3", "2/3", 0.3248], ["Ac", "1b", 0, 0, 0.5], ["U", "2d", "1/3", "2/3", 0.8429], ["O", "3e", 0.5, 0, 0], ["O", "6i", 0.1803, 0.8197, 0.692]]}}, "notes_on_the_results": {"notes": ["Through its 6 O, Ac shares corners with 6 U. Through its 6 O, U shares corners with 3 Ac and 3 U (U–O–U 180°). That count leaves out K.", "No moments survive from a start with parallel spins.", "The band gap is indirect, from Γ to A. The least direct gap lies at Γ."]}, "run_times": {"relaxation_and_ground_state": ["The learned potential PET-OMat, first guess at the structure, which DFT may not use (15 atoms): 9 s on 4 vCPUs (AMD EPYC).", "r²SCAN single point, 3 runs (15 atoms): from 26 s (36 k-points) to 65 s (144 k-points) on 4 vCPUs (Intel Xeon), summing to 2.4 min.", "r²SCAN relaxation (15 atoms, 36 k-points, 7 steps): 1.9 min on 4 vCPUs (Intel Xeon).", "r²SCAN single point with band energies, 2 runs (15 atoms, 36 k-points): 26 s (bands at 6 k-points) and 43 s (bands at 38 k-points) on 4 vCPUs (Intel Xeon).", "r²SCAN+SOC single point with band energies, 2 runs (15 atoms, 36 k-points): 28 s (bands at 8 k-points) and 94 s (with a search for the band edges over many further k-points) on 16 vCPUs (AMD EPYC).", "Together these used 55 vCPU-minutes."]}}